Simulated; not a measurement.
{"formula": "RbSrSbCl6", "space_group": "P312", "property": "orbital make-up of the electronic states", "method": {"name": "r²SCAN+rVV10, with Löwdin's projections of the states", "program": "our DFT code", "known_error": "In our tests on 61 crystals, our DFT code and VASP agreed within 0.05 eV on a centre and 1 point on a share nine times in ten, but another choice of orbitals often changes a share by 10 to 60% of itself, and typically moves a centre by 0.1 eV, or by 0.3 for an early metal's d and 0.7 for a metal's p."}, "notes": ["Our DFT code projects the states on free atoms' orbitals, made orthogonal by Löwdin's method, and our own script averages over energy, so counts and shares are approximate.", "A shell's centre is the mean energy of the middle 80% of its filled states, over all its element's atoms, and its marks are the means around their 10% and 90% points. Its count includes its share of the bonds, so a formally empty shell has one too.", "Energies are from the valence-band top, and states are counted down to −17 eV. A shell may have gaps between its marks, so its centre is a mean and needn't be a level. Weight in a distant band can pull a mark far out, and the centre too.", "The shares of the highest filled and the lowest empty state are means over any states that are degenerate with them. Those within 0.3 eV can differ, since a flatter band nearby can outweigh that state.", "The rest of the states lies in shells that aren't named, such as most elements' outer s, or in no orbital, as between the atoms. Most metals' empty p shells aren't projected on, so their neighbours' counts and shares take in part of that weight.", "The empty d shell of Sr is projected on for the shares, and not for the counts.", "The d shell of Sr is wide enough to take in part of the neighbours' states, so its weight in the filled states can be too high.", "These states are calculated without spin–orbit coupling, which would split Rb 4p and Sb 5p.", "The remaining notes are on the crystal's structure and ground state.", "The gap of a halide in r²SCAN+rVV10 is typically 25 to 35% too narrow, by our tests.", "With spin–orbit coupling a gap in r²SCAN+rVV10 is usually too narrow, so it needn't be nearer the real one than the gap without."], "values": {"filled_shells": {"Rb 4p": {"electrons_per_atom": 6.0, "centre_eV": -9.26, "lower_mark_eV": -9.3, "upper_mark_eV": -9.2}, "Sb 5s": {"electrons_per_atom": 2.0, "centre_eV": -6.86, "lower_mark_eV": -11.7, "upper_mark_eV": -0.1}, "Sb 5p": {"electrons_per_atom": 1.9, "centre_eV": null, "lower_mark_eV": null, "upper_mark_eV": -3.7}, "Cl 3p": {"electrons_per_atom": 5.6, "centre_eV": -2.07, "lower_mark_eV": -3.6, "upper_mark_eV": -1.2}}, "shares_within_0.3_eV_of_the_valence_band_top_percent": {"Cl 3p": 72, "Sb 5s": 24, "Sr 4d": 2, "the rest": 2}, "shares_within_0.3_eV_of_the_conduction_band_bottom_percent": {"Sb 5p": 60, "Cl 3p": 23, "Sr 4d": 3, "the rest": 15}, "shares_of_the_highest_filled_state_percent": {"Cl 3p": 71, "Sb 5s": 24, "Sr 4d": 2, "the rest": 2}, "shares_of_the_lowest_empty_state_percent": {"Sb 5p": 60, "Cl 3p": 21, "Sr 4d": 4, "the rest": 15}}, "structure": {"cell": {"a": 7.294, "c": 6.647}, "sites": [["Rb", "1a", 0, 0, 0], ["Sr", "1d", "1/3", "2/3", 0.5], ["Sb", "1f", "2/3", "1/3", 0.5], ["Cl", "6l", 0.382, 0.0225, 0.7311]], "relaxed_in": "r²SCAN+rVV10", "starting_structure": "a calculated one from the Alexandria database"}, "ground_state": {"method": "r²SCAN+rVV10", "program": "our DFT code", "energy_above_hull_meV_per_atom": 70, "magnetic_order": "none"}, "notes_on_the_results": {"notes": ["Part of Sb 5p lies far down, among the s bands, which pull its lower mark down to −14.3 eV, and can pull its centre too, which comes out at −5.02 eV, so neither is given as a value.", "The highest energy at which Rb 4p holds most of the states is −9.18 eV, and the next band begins 0.85 eV above that."]}, "run_times": {"this_property": ["Our DFT code, r²SCAN+rVV10 single point with density of states, 2 runs (9 atoms, 4×4×4 k-mesh, 9×9×9 k-mesh for the density of states): 27 to 36 s each on 16 vCPUs (Intel Xeon).", "Of these, the runs added for the analysis of the shells (methods run: r²SCAN+rVV10) used 9.6 vCPU-minutes.", "Of these, the runs added for the analysis of the band edges (methods run: r²SCAN+rVV10) used 7.2 vCPU-minutes.", "A calculation may also rest on runs that weren't added for it."]}}